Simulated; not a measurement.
{"formula": "Mg2Ag7Zn2", "space_group": "Imm2", "property": "relaxed structure and formation energy", "method": {"name": "r²SCAN", "program": "dft", "known_error": "On alloys and other crystals with few anions or none in our tests, it missed measured formation enthalpies by 0.05 eV per atom and volumes by 1.5% on average. Its competing phases and elements may have used any of our builds. Put on one zero, their energies agreed within 0.13 meV per atom in nine of ten, but about one magnetic run in fifty ended in another state."}, "notes": ["A learned potential took the relaxation's first steps, and DFT finished it. No distortion of lower symmetry was looked for, except any that an order of spins or orbitals brings, so the crystal may be unstable against one.", "The hull is built from a list of measured and predicted phases of these elements, in the same method. Most of those were relaxed by a learned potential and then loosely by DFT, which in a few left the potential's cell as it was.", "In our tests the cohesive energies of 22 transition metals missed by 0.4 eV per atom on average, and a compound carries its elements' errors in proportion.", "The states at the Fermi level are averaged over about 0.1 eV.", "A label such as Ag1 counts that element's sites, in the structure's order.", "The formation energy is relative to hcp Mg, fcc Ag and hcp Zn.", "Our list of phases has no other structure of this formula, so none was compared."], "values": {"formation_energy_eV_per_atom": -0.045, "energy_above_hull_meV_per_atom": 65, "cohesive_energy_eV_per_atom": 2.45, "band_gap_eV": 0.0, "states_at_fermi_level_per_eV_per_atom": 0.27, "unenhanced_sommerfeld_coefficient_mJ_per_K2_per_mol_of_atoms": 0.64, "density_g_per_cm3": 8.17, "volume_Å3_per_atom": 17.27, "magnetic_order": "none", "dimensions_of_bonding": 3, "is_polar": true, "nearest_neighbours_Å": {"Ag–Zn": 2.58, "Mg–Ag": 2.77}, "neighbours": {"Mg": "9 Ag at 2.77 to 2.88 Å and 1 Zn at 2.99 Å", "Ag1": "3 Zn (1 at 2.74 and 2 at 3.04 Å), 6 Ag (4 at 2.85 and 2 at 2.89 Å) and 2 Mg at 2.88 Å", "Ag2": "3 Zn (1 at 2.72 and 2 at 2.98 Å), 2 Mg at 2.84 Å and 7 Ag at 2.89 to 3.05 Å", "Ag3": "1 Zn at 2.58 Å, 3 Mg (1 at 2.77 and 2 at 2.78 Å) and 6 Ag at 2.80 to 2.98 Å", "Ag4": "3 Zn (1 at 2.59 and 2 at 2.76 Å), 5 Ag at 2.80 to 3.23 Å and 3 Mg (2 at 2.81 and 1 at 2.87 Å)", "Zn1": "7 Ag (2 at 2.72, 1 at 2.74 and 4 at 2.76 Å), 2 Zn at 2.96 Å and 2 Mg at 2.99 Å", "Zn2": "10 Ag (4 at 2.58 to 2.59 and 6 at 2.98 to 3.04 Å) and 2 Zn at 2.96 Å [cuboctahedron]"}, "lowest_mixture_of_other_formulas": [{"formula": "MgAg3", "space_group": "Cmcm", "share_of_atoms": 0.659, "formation_energy_eV_per_atom": -0.13, "structure_is_by_analogy": true}, {"formula": "Ag6Zn7", "space_group": "R-3m", "share_of_atoms": 0.29, "formation_energy_eV_per_atom": -0.052, "structure_is_from": "Alexandria"}, {"formula": "Mg2AgZn3", "space_group": "R-3m", "share_of_atoms": 0.051, "formation_energy_eV_per_atom": -0.176, "structure_is_from": "Alexandria"}], "energy_above_that_mixture_meV_per_atom": 65}, "structure": {"cell": {"a": 4.48, "b": 12.61, "c": 6.724}, "sites": [["Mg", "4d", 0, 0.2059, 0], ["Ag", "2a", 0, 0, 0.1852], ["Ag", "4d", 0, 0.1562, 0.4991], ["Ag", "4d", 0, 0.3612, 0.7089], ["Ag", "4d", 0, 0.3717, 0.2927], ["Zn", "2a", 0, 0, 0.7781], ["Zn", "2b", 0, 0.5, 0.9911]], "relaxed_in": "r²SCAN", "before_relaxation": {"source": "a calculated one from the Alexandria database", "space_group": "Imm2", "cell": {"a": 4.498, "b": 13.121, "c": 6.663}, "sites": [["Mg", "4d", 0, 0.2028, 0], ["Ag", "2a", 0, 0, 0.1899], ["Ag", "4d", 0, 0.1612, 0.5], ["Ag", "4d", 0, 0.3602, 0.7124], ["Ag", "4d", 0, 0.3716, 0.289], ["Zn", "2a", 0, 0, 0.7694], ["Zn", "2b", 0, 0.5, 0.989]]}}, "notes_on_the_results": {"notes": ["No lower state came from starting with parallel spins."]}, "run_times": {"relaxation_and_ground_state": ["The learned potential PET-MAD, first guess at the structure, which DFT may not use (11 atoms): 11 s on 4 vCPUs (Intel Xeon).", "r²SCAN single point, 5 runs (11 atoms): from 21 s (192 k-points, light settings) to 54 s (480 k-points) on 4 vCPUs (AMD EPYC), summing to 2.8 min.", "r²SCAN relaxation, 2 runs (11 atoms): 17 s (192 k-points, 8 steps) and 21 s (480 k-points, 5 steps) on 16 vCPUs (AMD EPYC).", "r²SCAN single point with band energies (11 atoms, 240 k-points, bands at 193 k-points): 21 s on 16 vCPUs (AMD EPYC).", "Together these used 28 vCPU-minutes."]}}